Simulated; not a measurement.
{"series": "β-Hydride elimination from X in BCl2X, in the gas", "what_changes": "the ligand X", "about": "These values are gathered from the members' own records, and the series may have further members that aren't given here. A pair of members is compared in the methods that have both. The methods disagree on it if two put it in opposite orders, each by more than any stated margin, and it's otherwise too close to tell if one is within that margin. Signs are counted likewise. A percentage is null where the mean size is within the margin. Agreement between methods doesn't show that they're right.", "quantities": [{"quantity": "the reaction's enthalpy at 298 K, in kJ/mol", "methods_and_checks": ["Single points, in Gaussian bases, on PBE0-D3(BJ) structures, with shared vibrational and spin–orbit terms. CCSD(T) is in a triple-zeta basis, with MP2's correction to quadruple zeta. A member may never have been made. The check that follows covers only the members that are marked as within it. On 16 measured enthalpies of reductive elimination (of H2, CH4, SiH4 or a halogen, mostly from groups 13 and 14), ωB97M-V is off by a mean of 11 kJ/mol (3.7%), and passes the marks that were set beforehand."], "members": [{"member": "BEtCl2 (X = Et)", "ωB97M-V": 146.5, "PBE0-D3(BJ)": 160.4, "r²SCAN-D4": 152.5, "ωB97M(2)": 146.5, "CCSD(T)": 139.3}, {"member": "B(nPr)Cl2 (X = nPr, propyl)", "ωB97M-V": 134.7, "PBE0-D3(BJ)": 145.9, "r²SCAN-D4": 137.7, "ωB97M(2)": 135.1, "CCSD(T)": 129.3}, {"member": "B(iPr)Cl2 (X = iPr, isopropyl)", "ωB97M-V": 130.2, "PBE0-D3(BJ)": 140.7, "r²SCAN-D4": 132.6, "ωB97M(2)": 131.5, "CCSD(T)": 126.2}, {"member": "B(nBu)Cl2 (X = nBu, butyl)", "ωB97M-V": 137.0, "PBE0-D3(BJ)": 147.9, "r²SCAN-D4": 139.3, "ωB97M(2)": 137.4, "CCSD(T)": 131.7}, {"member": "B(iBu)Cl2 (X = iBu, isobutyl)", "ωB97M-V": 126.3, "PBE0-D3(BJ)": 135.0, "r²SCAN-D4": 126.4, "ωB97M(2)": 126.9, "CCSD(T)": 122.2}, {"member": "B(tBu)Cl2 (X = tBu, tert-butyl)", "ωB97M-V": 119.0, "PBE0-D3(BJ)": 125.7, "r²SCAN-D4": 117.9, "ωB97M(2)": 121.0, "CCSD(T)": 116.9}, {"member": "B(vinyl)Cl2 (X = vinyl, vinyl)", "ωB97M-V": 204.3, "PBE0-D3(BJ)": 226.3, "r²SCAN-D4": 218.2, "ωB97M(2)": 200.6, "CCSD(T)": 196.7}, {"member": "BCl2(NHMe) (X = NHMe, methylamido)", "ωB97M-V": 243.3, "PBE0-D3(BJ)": 257.0, "r²SCAN-D4": 249.5, "ωB97M(2)": 243.2, "CCSD(T)": 235.8}, {"member": "BCl2(NHEt) (X = NHEt, ethylamido)", "ωB97M-V": 223.5, "PBE0-D3(BJ)": 234.7, "r²SCAN-D4": 226.0, "ωB97M(2)": 224.3, "CCSD(T)": 219.1}, {"member": "BCl2(NHiPr) (X = NHiPr, isopropylamido)", "ωB97M-V": 213.9, "PBE0-D3(BJ)": 222.7, "r²SCAN-D4": 213.8, "ωB97M(2)": 215.3, "CCSD(T)": 211.1}, {"member": "BCl2(NMe2) (X = NMe2, dimethylamido)", "ωB97M-V": 230.9, "PBE0-D3(BJ)": 241.9, "r²SCAN-D4": 233.2, "ωB97M(2)": 232.1, "CCSD(T)": 226.3}, {"member": "BCl2(NEtMe) (X = NEtMe, ethylmethylamido)", "ωB97M-V": 211.4, "PBE0-D3(BJ)": 219.2, "r²SCAN-D4": 209.6, "ωB97M(2)": 212.9, "CCSD(T)": 209.2}, {"member": "BCl2(NEt2) (X = NEt2, diethylamido)", "ωB97M-V": 213.1, "PBE0-D3(BJ)": 220.1, "r²SCAN-D4": 210.7, "ωB97M(2)": 214.1, "CCSD(T)": 210.7}, {"member": "BCl2(NiPr2) (X = NiPr2, diisopropylamido)", "ωB97M-V": 194.5, "PBE0-D3(BJ)": 199.4, "r²SCAN-D4": 188.3, "ωB97M(2)": 195.1, "CCSD(T)": 192.7}, {"member": "BCl2(OMe) (X = OMe, methoxo)", "ωB97M-V": 224.5, "PBE0-D3(BJ)": 231.7, "r²SCAN-D4": 230.5, "ωB97M(2)": 222.1, "CCSD(T)": 219.5}, {"member": "BCl2(OEt) (X = OEt, ethoxo)", "ωB97M-V": 201.4, "PBE0-D3(BJ)": 206.1, "r²SCAN-D4": 203.0, "ωB97M(2)": 200.2, "CCSD(T)": 200.0}, {"member": "BCl2(OiPr) (X = OiPr, isopropoxo)", "ωB97M-V": 188.7, "PBE0-D3(BJ)": 191.3, "r²SCAN-D4": 188.0, "ωB97M(2)": 188.6, "CCSD(T)": 189.4}, {"member": "BCl2(O2CH) (X = O2CH, formato)", "ωB97M-V": 64.1, "PBE0-D3(BJ)": 63.1, "r²SCAN-D4": 57.3, "ωB97M(2)": 56.7, "CCSD(T)": 59.6}], "agreement": {"margin": 4.0, "all methods": {"on_each_member's_sign": {"agree": 18, "disagree": 0}, "on_each_pair's_order": {"agree": 139, "disagree": 3, "too_close_to_tell": 11}}, "PBE0-D3(BJ) against ωB97M-V": {"on_each_member's_sign": {"agree": 18, "disagree": 0}, "on_each_pair's_order": {"agree": 143, "disagree": 2, "too_close_to_tell": 8}, "mean_difference": 8.99, "mean_absolute_difference_as_percent_of_the_mean_size": 5.1, "mean_absolute_difference_in_changes_between_members_as_percent_of_their_mean_size": 9.7}, "r²SCAN-D4 against ωB97M-V": {"on_each_member's_sign": {"agree": 18, "disagree": 0}, "on_each_pair's_order": {"agree": 141, "disagree": 3, "too_close_to_tell": 9}, "mean_difference": 1.51, "mean_absolute_difference_as_percent_of_the_mean_size": 2.0, "mean_absolute_difference_in_changes_between_members_as_percent_of_their_mean_size": 9.4}, "ωB97M(2) against ωB97M-V": {"on_each_member's_sign": {"agree": 18, "disagree": 0}, "on_each_pair's_order": {"agree": 145, "disagree": 0, "too_close_to_tell": 8}, "mean_difference": -0.206, "mean_absolute_difference_as_percent_of_the_mean_size": 0.8, "mean_absolute_difference_in_changes_between_members_as_percent_of_their_mean_size": 3.9}, "CCSD(T) against ωB97M-V": {"on_each_member's_sign": {"agree": 18, "disagree": 0}, "on_each_pair's_order": {"agree": 143, "disagree": 0, "too_close_to_tell": 10}, "mean_difference": -3.98, "mean_absolute_difference_as_percent_of_the_mean_size": 2.3, "mean_absolute_difference_in_changes_between_members_as_percent_of_their_mean_size": 4.6}}}, {"quantity": "the saddle point's enthalpy over the separate reactants at 298 K, in kJ/mol", "methods_and_checks": ["Single points, in Gaussian bases, on PBE0-D3(BJ) structures, with shared vibrational and spin–orbit terms. CCSD(T) is in a triple-zeta basis, with MP2's correction to quadruple zeta. A member may never have been made. The check that follows covers only the members that are marked as within it. A check on 9 measured activation energies (of β-hydride elimination from alkyls of B, Al and Ga, and of the decay of SiH4, Si2H6 and GeH4) missed its marks, as only 5 gave a saddle in PBE0. With ωB97M-V added for such saddles, 9 of the same cases give one, and ωB97M-V is off by a mean of 10 kJ/mol (6.3%), and most on Si2H6, whose saddle lies under its products. Its changes between like molecules are 83% off, and too few are clear for a verdict."], "members": [{"member": "BEtCl2 (X = Et)", "note": "It's within the check.", "ωB97M-V": 181.0, "PBE0-D3(BJ)": 177.7, "r²SCAN-D4": 178.0, "ωB97M(2)": 186.1, "CCSD(T)": 186.0}, {"member": "B(nPr)Cl2 (X = nPr, propyl)", "note": "It's within the check.", "ωB97M-V": 155.6, "PBE0-D3(BJ)": 151.5, "r²SCAN-D4": 150.7, "ωB97M(2)": 160.8, "CCSD(T)": 162.3}, {"member": "B(iPr)Cl2 (X = iPr, isopropyl)", "note": "It's within the check.", "ωB97M-V": 168.9, "PBE0-D3(BJ)": 162.0, "r²SCAN-D4": 162.8, "ωB97M(2)": 174.8, "CCSD(T)": 176.4}, {"member": "B(nBu)Cl2 (X = nBu, butyl)", "note": "It's within the check.", "ωB97M-V": 151.7, "PBE0-D3(BJ)": 148.4, "r²SCAN-D4": 147.3, "ωB97M(2)": 156.8, "CCSD(T)": 158.1}, {"member": "B(iBu)Cl2 (X = iBu, isobutyl)", "note": "It's within the check.", "ωB97M-V": 134.9, "PBE0-D3(BJ)": 129.6, "r²SCAN-D4": 127.7, "ωB97M(2)": 140.3, "CCSD(T)": 143.7}, {"member": "B(tBu)Cl2 (X = tBu, tert-butyl)", "note": "It's within the check.", "ωB97M-V": 167.8, "PBE0-D3(BJ)": 158.5, "r²SCAN-D4": 159.9, "ωB97M(2)": 173.7, "CCSD(T)": 175.8}, {"member": "B(vinyl)Cl2 (X = vinyl, vinyl)", "ωB97M-V": 245.1, "PBE0-D3(BJ)": 247.3, "r²SCAN-D4": 247.3, "ωB97M(2)": 251.3, "CCSD(T)": 253.6}, {"member": "BCl2(NHMe) (X = NHMe, methylamido)", "ωB97M-V": 273.4, "PBE0-D3(BJ)": 271.0, "r²SCAN-D4": 266.7, "ωB97M(2)": 277.6, "CCSD(T)": 276.7}, {"member": "BCl2(NHEt) (X = NHEt, ethylamido)", "ωB97M-V": 240.0, "PBE0-D3(BJ)": 235.1, "r²SCAN-D4": 230.2, "ωB97M(2)": 245.4, "CCSD(T)": 246.6}, {"member": "BCl2(NHiPr) (X = NHiPr, isopropylamido)", "ωB97M-V": 218.5, "PBE0-D3(BJ)": 214.0, "r²SCAN-D4": 208.8, "ωB97M(2)": 224.9, "CCSD(T)": 227.4}, {"member": "BCl2(NMe2) (X = NMe2, dimethylamido)", "ωB97M-V": 270.0, "PBE0-D3(BJ)": 267.2, "r²SCAN-D4": 262.6, "ωB97M(2)": 275.0, "CCSD(T)": 274.7}, {"member": "BCl2(NEtMe) (X = NEtMe, ethylmethylamido)", "ωB97M-V": 241.9, "PBE0-D3(BJ)": 235.9, "r²SCAN-D4": 230.9, "ωB97M(2)": 248.1, "CCSD(T)": 249.8}, {"member": "BCl2(NEt2) (X = NEt2, diethylamido)", "ωB97M-V": 243.1, "PBE0-D3(BJ)": 238.9, "r²SCAN-D4": 233.7, "ωB97M(2)": 248.4, "CCSD(T)": 250.3}, {"member": "BCl2(NiPr2) (X = NiPr2, diisopropylamido)", "ωB97M-V": 203.7, "PBE0-D3(BJ)": 199.3, "r²SCAN-D4": 192.6, "ωB97M(2)": 209.9, "CCSD(T)": 213.8}, {"member": "BCl2(OMe) (X = OMe, methoxo)", "ωB97M-V": 277.7, "PBE0-D3(BJ)": 274.7, "r²SCAN-D4": 271.5, "ωB97M(2)": 280.1, "CCSD(T)": 281.9}, {"member": "BCl2(OEt) (X = OEt, ethoxo)", "ωB97M-V": 235.3, "PBE0-D3(BJ)": 230.1, "r²SCAN-D4": 225.9, "ωB97M(2)": 239.5, "CCSD(T)": 243.6}, {"member": "BCl2(OiPr) (X = OiPr, isopropoxo)", "ωB97M-V": 204.9, "PBE0-D3(BJ)": 202.2, "r²SCAN-D4": 198.3, "ωB97M(2)": 211.2, "CCSD(T)": 216.6}, {"member": "BCl2(O2CH) (X = O2CH, formato)", "ωB97M-V": 166.9, "PBE0-D3(BJ)": 153.8, "r²SCAN-D4": 148.3, "ωB97M(2)": 166.2, "CCSD(T)": 171.2}], "agreement": {"margin": 4.0, "all methods": {"on_each_member's_sign": {"agree": 18, "disagree": 0}, "on_each_pair's_order": {"agree": 138, "disagree": 0, "too_close_to_tell": 15}}, "PBE0-D3(BJ) against ωB97M-V": {"on_each_member's_sign": {"agree": 18, "disagree": 0}, "on_each_pair's_order": {"agree": 140, "disagree": 0, "too_close_to_tell": 13}, "mean_difference": -4.62, "mean_absolute_difference_as_percent_of_the_mean_size": 2.3, "mean_absolute_difference_in_changes_between_members_as_percent_of_their_mean_size": 6.1}, "r²SCAN-D4 against ωB97M-V": {"on_each_member's_sign": {"agree": 18, "disagree": 0}, "on_each_pair's_order": {"agree": 140, "disagree": 0, "too_close_to_tell": 13}, "mean_difference": -7.62, "mean_absolute_difference_as_percent_of_the_mean_size": 3.7, "mean_absolute_difference_in_changes_between_members_as_percent_of_their_mean_size": 8.4}, "ωB97M(2) against ωB97M-V": {"on_each_member's_sign": {"agree": 18, "disagree": 0}, "on_each_pair's_order": {"agree": 141, "disagree": 0, "too_close_to_tell": 12}, "mean_difference": 4.98, "mean_absolute_difference_as_percent_of_the_mean_size": 2.4, "mean_absolute_difference_in_changes_between_members_as_percent_of_their_mean_size": 3.0}, "CCSD(T) against ωB97M-V": {"on_each_member's_sign": {"agree": 18, "disagree": 0}, "on_each_pair's_order": {"agree": 141, "disagree": 0, "too_close_to_tell": 12}, "mean_difference": 7.12, "mean_absolute_difference_as_percent_of_the_mean_size": 3.4, "mean_absolute_difference_in_changes_between_members_as_percent_of_their_mean_size": 4.8}}}]}